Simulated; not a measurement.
{"formula": "C4H12BKO12Sr", "space_group": "P1", "property": "band gap", "method": {"name": "HSE06, without phonons or spin–orbit coupling, but for the values that name the coupling", "program": "dft"}, "notes": ["Coordinates of k are in the reciprocal axes of the conventional cell."], "values": {"band_gap_eV": 6.18, "gap_type": "direct", "valence_top_at": "zone-boundary point k = (0, 0.5, 0)", "conduction_bottom_at": "zone-boundary point k = (0, 0.5, 0)", "least_direct_gap_eV": 6.18, "band_gap_with_spin_orbit_eV": 6.18}, "structure": {"cell": {"a": 6.381, "b": 6.748, "c": 7.044, "alpha": 83.58, "beta": 73.29, "gamma": 75.94}, "sites": [["K", "1a", -0.0043, 0.0019, -0.0025], ["Sr", "1a", 0.3028, 0.4438, 0.1847], ["H", "1a", 0.0132, 0.7061, 0.723], ["H", "1a", 0.1225, 0.8542, 0.4184], ["H", "1a", 0.2246, 0.1017, 0.549], ["H", "1a", 0.3685, 0.89, 0.5892], ["H", "1a", 0.4797, 0.0238, 0.0085], ["H", "1a", 0.5181, 0.8896, 0.1905], ["H", "1a", 0.5756, 0.2024, 0.6861], ["H", "1a", 0.6183, 0.6329, 0.3975], ["H", "1a", 0.7045, 0.0041, 0.5832], ["H", "1a", 0.8285, 0.3869, 0.6942], ["H", "1a", 0.8387, 0.2712, 0.38], ["H", "1a", 0.9215, 0.7571, 0.4285], ["B", "1a", 0.8024, 0.483, 0.1463], ["C", "1a", 0.2039, 0.4005, 0.7325], ["C", "1a", 0.6, 0.6684, 0.7767], ["C", "1a", 0.7867, 0.4923, 0.8132], ["C", "1a", 0.9961, 0.5669, 0.8162], ["O", "1a", 0.0595, 0.7856, 0.3379], ["O", "1a", 0.2167, 0.9588, 0.5815], ["O", "1a", 0.2436, 0.3643, 0.5529], ["O", "1a", 0.3172, 0.3051, 0.848], ["O", "1a", 0.4233, 0.7201, 0.9099], ["O", "1a", 0.5025, 0.0314, 0.1371], ["O", "1a", 0.6008, 0.6102, 0.2695], ["O", "1a", 0.6402, 0.7533, 0.602], ["O", "1a", 0.7252, 0.1364, 0.6064], ["O", "1a", 0.7283, 0.3906, 0.9996], ["O", "1a", 0.9269, 0.3315, 0.2596], ["O", "1a", 0.9632, 0.6026, 0.0165]], "relaxed_in": "r²SCAN+rVV10", "starting_structure": "a measured one from the Crystallography Open Database"}, "ground_state": {"method": "r²SCAN+rVV10", "program": "dft", "energy_above_hull_meV_per_atom": 69, "band_gap_eV": 4.87, "magnetic_order": "none"}, "notes_on_the_results": {"notes": ["Spin–orbit coupling doesn't change the gap in r²SCAN on this structure, and so is taken not to change HSE06's."], "on_the_method": {"known_error": "In our tests on 19 crystals other than halides to which it gave over 6 eV, HSE06 missed the measured gap, mostly an edge of absorption, by 0.65 eV on average, and was usually too narrow."}}, "run_times": {"this_property": ["HSE06 single point with band energies (31 atoms, 3×3×3 k-mesh, bands at 7 k-points): 33 s on 16 vCPUs (AMD EPYC).", "r²SCAN single point, 2 runs (31 atoms): 7 s (36 k-points) and 22 s (140 k-points) on 16 vCPUs (AMD EPYC).", "r²SCAN single point with band energies, 3 runs (31 atoms, 36 k-points): from 9 s (bands at 15 k-points) to 19 s (bands at 151 k-points) on 16 vCPUs (AMD EPYC), summing to 38 s.", "r²SCAN+SOC single point with band energies (31 atoms, 36 k-points, with a search for the band edges over many further k-points): 75 s on 16 vCPUs (AMD EPYC).", "Together these used 47 vCPU-minutes.", "Of these, the runs added for a study of the band edges with spin–orbit coupling (methods run: r²SCAN, r²SCAN+SOC) used 38 vCPU-minutes.", "A calculation may also rest on runs that weren't added for it."]}}